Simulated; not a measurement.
{"formula": "C22H18O6", "space_group": "C2", "property": "Bader charges", "method": {"name": "r²SCAN+rVV10, with Bader's analysis of the density", "program": "our DFT code", "known_error": "In our tests on over 100 crystals, our DFT code's and VASP's mean charges of an element differed by 0.01 e in the median, and by about 0.3 e at most, in perchlorates, where our DFT code's match a calculation with all the electrons."}, "notes": ["Sites are numbered by element in the order of the structure's list, and are given only where an element's atoms differ by 0.05 e or more.", "A Bader charge is not an oxidation state: in a salt it's usually smaller, and in an alloy it also counts how the atoms share the space.", "Our own script averages the atoms' charges, and gives any maximum of the density on a bond between two like atoms of a non-metal or metalloid to those atoms.", "The remaining notes are on the crystal's structure and ground state.", "In a crystal of molecules, the gap in r²SCAN+rVV10 was typically 35 to 45% narrower than by G₀W₀ in our tests."], "structure": {"cell": {"a": 21.832, "b": 3.67, "c": 12.538, "beta": 124.9}, "sites": [["C", "4c", 0.0084, 0, 0.0684], ["C", "4c", 0.024, 0.1999, 0.7799], ["C", "4c", 0.0446, 0.1609, 0.9091], ["C", "4c", 0.0527, 0.1484, 0.3325], ["C", "4c", 0.072, 0.0019, 0.4458], ["C", "4c", 0.078, 0.3197, 0.7615], ["C", "4c", 0.1165, 0.2601, 0.0134], ["C", "4c", 0.149, 0.9741, 0.5604], ["C", "4c", 0.1498, 0.406, 0.8663], ["C", "4c", 0.1689, 0.3816, 0.9926], ["C", "4c", 0.2252, 0.6191, 0.3453], ["H", "4c", 0.0306, 0.8829, 0.457], ["H", "4c", 0.0631, 0.3588, 0.6637], ["H", "4c", 0.0964, 0.2475, 0.3236], ["H", "4c", 0.1315, 0.2338, 0.1114], ["H", "4c", 0.1895, 0.5012, 0.847], ["H", "4c", 0.1932, 0.7599, 0.3741], ["H", "4c", 0.2243, 0.4565, 0.0749], ["H", "4c", 0.2069, 0.337, 0.3207], ["H", "4c", 0.2195, 0.7527, 0.2623], ["O", "4c", 0.064, 0.8292, 0.1514], ["O", "4c", 0.167, 0.8221, 0.6608], ["O", "4c", 0.1986, 0.1338, 0.544]], "relaxed_in": "r²SCAN+rVV10", "starting_structure": "a measured one from the Crystallography Open Database"}, "values": {"mean_charges_e": {"C": 0.26, "H": 0.07, "O": -1.18}, "charges_of_unlike_sites_e": {"C1": 0.98, "C2": 0.0, "C3": -0.02, "C4": -0.02, "C5": -0.02, "C6": -0.01, "C7": -0.03, "C8": 1.61, "C9": -0.02, "C10": -0.02, "C11": 0.44, "H1": 0.05, "H2": 0.07, "H3": 0.1, "H4": 0.08, "H5": 0.09, "H6": 0.07, "H7": 0.07, "H8": 0.04, "H9": 0.05, "O1": -1.16, "O2": -1.23, "O3": -1.16}, "mean_basin_volumes_Å3": {"C": 9.5, "H": 6.0, "O": 15.8}}, "ground_state": {"method": "r²SCAN+rVV10", "program": "our DFT code", "energy_above_hull_meV_per_atom": 242, "magnetic_order": "none"}, "notes_on_the_results": {"notes": ["The remaining notes are on the crystal's structure and ground state.", "Its volume ends 6% smaller than in the measured structure from which it began. The calculation leaves out thermal and zero-point expansion."]}, "run_times": {"this_property": ["Our DFT code, r²SCAN+rVV10 single point with Bader charges (46 atoms, 120 k-points): 35 s on 16 vCPUs (AMD EPYC)."]}}